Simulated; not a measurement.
{"formula": "LiZr3Se6", "space_group": "P-3m1", "property": "Bader charges", "method": {"name": "r²SCAN+rVV10, with Bader's analysis of the density", "program": "our DFT code", "known_error": "In our tests on over 100 crystals, our DFT code's and VASP's mean charges of an element differed by 0.01 e in the median, and by about 0.3 e at most, in perchlorates, where our DFT code's match a calculation with all the electrons."}, "notes": ["Sites are numbered by element in the order of the structure's list, and are given only where an element's atoms differ by 0.05 e or more.", "A Bader charge is not an oxidation state: in a salt it's usually smaller, and in an alloy it also counts how the atoms share the space.", "Our own script averages the atoms' charges, and gives any maximum of the density on a bond between two like atoms of a non-metal or metalloid to those atoms.", "Electrons between the atoms, as in an electride, count as an atom's unless the density has a maximum there."], "caution": "The crystal's structure or ground state is in some doubt; see the notes after the results.", "structure": {"cell": {"a": 3.761, "c": 18.991}, "sites": [["Li", "1a", 0, 0, 0], ["Zr", "1b", 0, 0, 0.5], ["Zr", "2c", 0, 0, 0.1757], ["Se", "2d", "1/3", "2/3", 0.0865], ["Se", "2d", "1/3", "2/3", 0.4167], ["Se", "2d", "1/3", "2/3", 0.7424]], "relaxed_in": "r²SCAN+rVV10", "starting_structure": "a calculated one, made by putting other elements into a structure from the Materials Project or the Crystallography Open Database and relaxing it with the learned potential PET-OMat"}, "values": {"mean_charges_e": {"Li": 0.89, "Zr": 1.95, "Se": -1.12}, "charges_of_unlike_sites_e": {"Zr1": 2.02, "Zr2": 1.91, "Se1": -1.32, "Se2": -1.02, "Se3": -1.03}, "mean_basin_volumes_Å3": {"Li": 3.7, "Zr": 13.6, "Se": 31.4}}, "ground_state": {"method": "r²SCAN+rVV10", "program": "our DFT code", "energy_above_hull_meV_per_atom": 10, "magnetic_order": "none"}, "notes_on_the_results": {"notes": ["The remaining notes are on the crystal's structure and ground state.", "The crystal's relaxation moved far from the starting structure."]}, "run_times": {"this_property": ["Our DFT code, r²SCAN+rVV10 single point with Bader charges (10 atoms, 441 k-points): 13 s on 16 vCPUs (Intel Xeon)."]}}